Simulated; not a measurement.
{"formula": "Zr5Sn3", "space_group": "P6_3/mcm", "property": "relaxed structure and ground state", "method": {"name": "PBEsol", "program": "dft", "in_general": "The crystal is relaxed with density functional theory in a plane-wave PAW code, using PBEsol, a GGA functional, with spin. DFT starts from a learned potential's guess (PET-MAD or PET-OMat) where that lies near the starting structure, and from the starting structure too where the guess goes far. A few collinear magnetic orders are tried wherever a moment survives, and the relaxation keeps the starting symmetry unless such an order lowers it. All this is at 0 K, for perfectly ordered crystals, without zero-point energy, spin–orbit coupling, a Hubbard U or long-range dispersion forces."}, "structure": {"cell": {"a": 8.441, "c": 5.727}, "sites": [["Zr", "4d", "1/3", "2/3", 0], ["Zr", "6g", 0.2472, 0, 0.25], ["Sn", "6g", 0.6082, 0, 0.25]], "relaxed_in": "PBEsol", "starting_structure": "a calculated one from the Materials Project", "before_relaxation": {"space_group": "P6_3/mcm", "cell": {"a": 8.524, "c": 5.798}, "sites": [["Zr", "4d", "1/3", "2/3", 0], ["Zr", "6g", 0.2493, 0, 0.25], ["Sn", "6g", 0.6092, 0, 0.25]]}}, "values": {"volume_Å3_per_atom": 22.09, "density_g_per_cm3": 7.63, "formation_energy_eV_per_atom": -0.634, "band_gap_eV": 0.0, "magnetic_order": "none"}, "notes_on_the_results": {"notes": ["Relaxed Zr₅Sn₃: space group P6_3/mcm, 16 atoms in the primitive cell, 22.09 Å³ per atom, 7.63 g/cm³", "Neighbours: Zr1 has 8 Zr (2 at 2.86 and 6 at 3.54 Å) and 6 Sn at 2.97 Å. Zr2 has 5 Sn (2 at 2.90, 1 at 3.05 and 2 at 3.11 Å) and 10 Zr (8 at 3.54 and 2 at 3.61 Å). Sn has 9 Zr at 2.90 to 3.11 Å and 2 Sn at 3.40 Å.", "Formation energy: −0.634 eV per atom, from hcp Zr (space group P6_3/mmc) and white Sn (space group I4_1/amd; PBEsol puts this form 26 meV per atom lower than grey Sn).", "Magnetism: no moments. No lower state came from starting with parallel spins.", "Band gap (PBEsol): none, so it is a metal. The density of states at the Fermi level, averaged over about 0.1 eV, is 0.51 per eV per atom."]}, "run_times": {"this_calculation": ["PBEsol single point, 5 runs (16 atoms): from 9 s (150 k-points, light settings) to 21 s (150 k-points, spin-polarised, light settings) on 4 vCPUs, summing to 81 s.", "PBEsol relaxation (16 atoms, 175 k-points, 5 steps): 10 s on 16 vCPUs (Intel Xeon).", "PBEsol single point with band energies (16 atoms, 175 k-points, bands at 78 k-points): 11 s on 16 vCPUs (AMD EPYC).", "Together these used 11 vCPU-minutes."]}}